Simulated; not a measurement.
{"formula": "Rb3H3As2O8", "space_group": "P1", "property": "electric field gradients and quadrupole couplings", "method": {"name": "r²SCAN", "program": "dft", "known_error": "In our tests on 74 crystals, 83 quadrupole couplings of various elements lay typically 10% from the measured ones, and within 25% four times in five, though small ones can be far off."}, "notes": ["The gradients are for atoms at rest. Vzz is the tensor's principal value of largest size. A coupling is the size of eQVzz/h, for the isotope's tabulated quadrupole moment Q (Stone, IAEA, INDC(NDS)-0833, 2021). A site's number counts its element's sites in the structure's order.", "Our tests had no ²H. Where water or a CH₃, NH₃ or NH₄ group turns, a measured coupling is an average, and can be far smaller.", "The remaining notes are on the crystal's structure and ground state.", "The gap in r²SCAN is typically 20 to 30% too narrow, by our tests."], "caution": "Some of these results are doubtful; see the notes after them.", "structure": {"cell": {"a": 6.185, "b": 6.317, "c": 7.747, "alpha": 72.34, "beta": 90.75, "gamma": 60.29}, "sites": [["Rb", "1a", 0, 0, 0], ["Rb", "1a", 0.2175, 0.542, 0.6271], ["Rb", "1a", 0.4431, 0.0767, 0.2543], ["H", "1a", 0.4926, 0.5406, 0.0724], ["H", "1a", 0.7411, 0.5027, 0.6222], ["H", "1a", 0.9418, 0.5463, 0.1636], ["As", "1a", 0.6415, 0.7398, 0.8538], ["As", "1a", 0.7967, 0.3481, 0.3839], ["O", "1a", 0.4809, 0.0169, 0.8928], ["O", "1a", 0.4884, 0.5299, 0.2843], ["O", "1a", 0.5006, 0.5528, 0.9403], ["O", "1a", 0.6279, 0.7599, 0.6324], ["O", "1a", 0.8258, 0.3152, 0.6139], ["O", "1a", 0.9382, 0.5303, 0.301], ["O", "1a", 0.947, 0.5553, 0.9688], ["O", "1a", 0.9558, 0.064, 0.357]], "relaxed_in": "r²SCAN", "starting_structure": "a guess, made by putting other elements into another crystal's structure, and relaxing or resizing it with learned potentials"}, "values": {"sites": {"Rb1": {"Vzz_1e21_V_per_m2": -2.03, "asymmetry": 0.73, "isotope": "87Rb", "quadrupole_coupling_size_MHz": 6.54, "highest_NQR_line_MHz": 3.55}, "Rb2": {"Vzz_1e21_V_per_m2": -5.54, "asymmetry": 0.08, "isotope": "87Rb", "quadrupole_coupling_size_MHz": 17.9, "highest_NQR_line_MHz": 8.96}, "Rb3": {"Vzz_1e21_V_per_m2": -2.92, "asymmetry": 0.74, "isotope": "87Rb", "quadrupole_coupling_size_MHz": 9.43, "highest_NQR_line_MHz": 5.12}, "H1": {"Vzz_1e21_V_per_m2": 2.49, "asymmetry": 0.11, "isotope": "2H", "quadrupole_coupling_size_MHz": 0.172, "highest_NQR_line_MHz": 0.134}, "H2": {"Vzz_1e21_V_per_m2": 1.38, "asymmetry": 0.28, "isotope": "2H", "quadrupole_coupling_size_MHz": 0.095, "highest_NQR_line_MHz": 0.078}, "H3": {"Vzz_1e21_V_per_m2": 1.63, "asymmetry": 0.17, "isotope": "2H", "quadrupole_coupling_size_MHz": 0.113, "highest_NQR_line_MHz": 0.089}, "As1": {"Vzz_1e21_V_per_m2": 11.4, "asymmetry": 0.52, "Vzz_axis": "towards a neighbouring O", "isotope": "75As", "quadrupole_coupling_size_MHz": 86.0, "highest_NQR_line_MHz": 44.9}, "As2": {"Vzz_1e21_V_per_m2": -10.2, "asymmetry": 0.78, "Vzz_axis": "at 23° to its shortest bond (to O)", "isotope": "75As", "quadrupole_coupling_size_MHz": 77.1, "highest_NQR_line_MHz": 42.2}, "O1": {"Vzz_1e21_V_per_m2": 13.3, "asymmetry": 0.08, "isotope": "17O", "quadrupole_coupling_size_MHz": 8.26, "highest_NQR_line_MHz": 2.47}, "O2": {"Vzz_1e21_V_per_m2": 12.7, "asymmetry": 0.17, "isotope": "17O", "quadrupole_coupling_size_MHz": 7.87, "highest_NQR_line_MHz": 2.35}, "O3": {"Vzz_1e21_V_per_m2": -11.4, "asymmetry": 0.9, "isotope": "17O", "quadrupole_coupling_size_MHz": 7.03, "highest_NQR_line_MHz": 1.89}, "O4": {"Vzz_1e21_V_per_m2": 12.6, "asymmetry": 0.27, "isotope": "17O", "quadrupole_coupling_size_MHz": 7.81, "highest_NQR_line_MHz": 2.31}, "O5": {"Vzz_1e21_V_per_m2": 11.7, "asymmetry": 0.9, "isotope": "17O", "quadrupole_coupling_size_MHz": 7.26, "highest_NQR_line_MHz": 1.95}, "O6": {"Vzz_1e21_V_per_m2": -11.1, "asymmetry": 0.98, "isotope": "17O", "quadrupole_coupling_size_MHz": 6.88, "highest_NQR_line_MHz": 1.83}, "O7": {"Vzz_1e21_V_per_m2": 12.1, "asymmetry": 0.2, "isotope": "17O", "quadrupole_coupling_size_MHz": 7.5, "highest_NQR_line_MHz": 2.23}, "O8": {"Vzz_1e21_V_per_m2": 13.6, "asymmetry": 0.08, "isotope": "17O", "quadrupole_coupling_size_MHz": 8.41, "highest_NQR_line_MHz": 2.52}}}, "ground_state": {"method": "r²SCAN", "program": "dft", "energy_above_hull_meV_per_atom": 0, "magnetic_order": "none"}, "notes_on_the_results": {"notes": ["By Löwdin's projections, As1's p orbital along the axis of Vzz holds 0.69 electrons, and the two across it 0.67 each on average; As2's p orbital along the axis of Vzz holds 0.67 electrons, and the two across it 0.68 each on average. These counts move charge from anions to cations, so they compare only between sites with like neighbours, and to about 0.03 electron. In our tests an imbalance of under 0.2 electron followed the gradient poorly.", "Where the asymmetry is near 1, Vzz's sign and axis say little."]}, "run_times": {"this_property": ["r²SCAN single point with electric field gradients (16 atoms, 168 k-points): 7 s on 16 vCPUs (AMD EPYC).", "r²SCAN single point (16 atoms, 168 k-points): 15 s on 16 vCPUs (AMD EPYC).", "Together these used 5.9 vCPU-minutes."]}}